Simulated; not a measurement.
{"formula": "Ba6PtTi5O18", "space_group": "P3m1", "property": "effective masses", "method": {"name": "r²SCAN without spin–orbit coupling or phonons, as the bare bands' conductivity masses, averaged over each edge's carriers at 300 K", "program": "The DFT code and BoltzTraP2 26.3.1"}, "notes": ["A carrier's mass is the harmonic mean over directions.", "The distance to the next band is the least at one k-point, among the states within 0.1 eV of the edge.", "Spin–orbit coupling on its heavy atoms can change the masses markedly.", "Values are capped at 50 mₑ. A heavier mass is only rough, and the interpolation's noise can make it far too light.", "The remaining notes are on the crystal's structure and ground state.", "In our tests on compounds of Rh, Ir, Pd, Pt or Au with oxygen or a halogen, the gap in r²SCAN was typically 30 to 50% narrower than HSE06's, which may itself be too wide.", "With spin–orbit coupling a gap in r²SCAN is usually too narrow, so it needn't be nearer the real one than the gap without."], "caution": "Some of these results are doubtful; see the notes after them.", "values": {"electron_mass_mₑ": 4.7, "electron_masses_by_direction_mₑ": {"in the ab plane": 3.4, "along c": 20}, "electron_density_of_states_mass_mₑ": 7.4, "effective_density_of_conduction_states_at_300_K_per_cm3": 5.1e+20, "conduction_bottom_at": "A", "distance_to_the_next_conduction_band_eV": 0.03, "hole_mass_mₑ": 5.1, "hole_masses_by_direction_mₑ": {"in the ab plane": 3.4, "along c": "over 50"}, "hole_density_of_states_mass_mₑ": 10, "effective_density_of_valence_states_at_300_K_per_cm3": 8.2e+20, "valence_top_at": "L", "distance_to_the_next_valence_band_eV": 0.02}, "structure": {"cell": {"a": 5.732, "c": 14.091}, "sites": [["Ba", "1a", 0, 0, 0], ["Ba", "1a", 0, 0, 0.3074], ["Ba", "1b", "1/3", "2/3", 0.1535], ["Ba", "1b", "1/3", "2/3", 0.6533], ["Ba", "1c", "2/3", "1/3", 0.4965], ["Ba", "1c", "2/3", "1/3", 0.8077], ["Pt", "1a", 0, 0, 0.7487], ["Ti", "1a", 0, 0, 0.5526], ["Ti", "1b", "1/3", "2/3", 0.3987], ["Ti", "1b", "1/3", "2/3", 0.9012], ["Ti", "1c", "2/3", "1/3", 0.0541], ["Ti", "1c", "2/3", "1/3", 0.2448], ["O", "3d", 0.1664, 0.8336, 0.4882], ["O", "3d", 0.1707, 0.8293, 0.8313], ["O", "3d", 0.4973, 0.5027, 0.3281], ["O", "3d", 0.5, 0.5, 0.9908], ["O", "3d", 0.8161, 0.1839, 0.1596], ["O", "3d", 0.8487, 0.1513, 0.6566]], "relaxed_in": "r²SCAN", "starting_structure": "a calculated one from the Materials Project"}, "ground_state": {"method": "r²SCAN", "program": "dft", "energy_above_hull_meV_per_atom": 0, "magnetic_order": "none"}, "notes_on_the_results": {"notes": ["Holes, whose edge lies at L: 3.41 mₑ in the ab plane and 300 along c, with a harmonic mean of 5.09. Their density-of-states mass, with all bands and valleys, is 10.3 mₑ. At the edge's own wavevector, the next band lies 0.07 eV lower. Among the states within 0.1 eV of the edge, that vertical distance falls to about 0.02 eV.", "With spin–orbit coupling the valence top is at M, so the holes' masses may differ from these."], "on_the_method": {"known_error": "We have no test on bands as narrow as its electrons' and holes', whose masses depend strongly on the functional, and whose real carriers often hop as small polarons."}}, "run_times": {"this_property": ["r²SCAN single point with band energies, 5 runs (30 atoms, 36 k-points): from 17 s (bands at 19 k-points) to 1.9 min (bands at 320 k-points) on 16 vCPUs (AMD EPYC), summing to 6.6 min.", "r²SCAN single point with band energies (30 atoms, 36 k-points, bands at 1 k-point): 22 s on 4 vCPUs (AMD EPYC).", "BoltzTraP2, band interpolation and Boltzmann transport (30 atoms, 8 bands, 376 irreducible k-points): 3 s on 4 vCPUs (Intel Xeon).", "Together these used 1.8 vCPU-hours."]}}